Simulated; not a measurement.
{"formula": "Sb", "space_group": "Im-3m", "property": "lattice thermal conductivity", "of": {"temperature_K": 300}, "method": {"name": "harmonic phonons by finite displacements in r²SCAN+rVV10", "program": "Our DFT code for the forces and phonopy 4.13 for the interpolation, with our own scripts for the force constants and sums", "known_error": "In our tests of r²SCAN, 11 of 136 crystals with a measured structure had an imaginary mode, and in 7 crystals whose lowest mode was at 20i to 73i cm⁻¹, VASP's lay within 9 cm⁻¹ of it."}, "notes": ["The electrons are smeared by 0.15 eV, which weakens any anomaly that comes from the Fermi surface.", "In a metal an imaginary mode can depend on the functional: in our test on a compound without moments, one of about 70i cm⁻¹ in r²SCAN was a real 75 in PBEsol.", "The k-points can move a metal's low modes far: in our tests a denser mesh raised one by half in one metal, and made a large imaginary one real in another.", "The values leave out spin–orbit coupling."], "caution": "Some of these results are doubtful; see the notes after them.", "structure": {"cell": {"a": 3.757}, "sites": [["Sb", "2a", 0, 0, 0]], "relaxed_in": "r²SCAN+rVV10", "starting_structure": "a calculated one from the Materials Project"}, "values": {"conductivity_W_per_m_K": null}, "ground_state": {"method": "r²SCAN+rVV10", "program": "our DFT code", "energy_above_hull_meV_per_atom": 319, "magnetic_order": "none"}, "notes_on_the_results": {"notes": ["No conductivity was calculated, since the Boltzmann equation needs every phonon to be real.", "The imaginary modes weren't calculated again with more k-points, although too few can make one where the bands are steep.", "There are imaginary modes at 2 of the 8 wavevectors that were calculated. The lowest calculated mode is 72i cm⁻¹ at N. It moves the atoms mostly across the wavevector. So the crystal, as calculated, would distort at 0 K, unless zero-point motion prevents it. Heat can make such a structure stable, which harmonic phonons can't show.", "The remaining notes are on the crystal's structure and ground state.", "Another structure of this formula, a measured one (COD 9009655) in space group R-3m, whose strongest bonds, judged by their lengths, form layers, lies 319 meV per atom below the crystal."]}, "run_times": {"this_property": ["Our DFT code, r²SCAN+rVV10 single point, 3 runs (1 atom, 24×24×24 k-mesh): 6 to 9 s each on 4 vCPUs (AMD EPYC), summing to 21 s.", "Our DFT code, r²SCAN+rVV10 single point, 8 runs: from 9 s (2 atoms, 6,912 k-points) to 53 s (4 atoms, 3,456 k-points) on 16 vCPUs (AMD EPYC), summing to 4.3 min.", "phonopy, phonon spectrum and thermal properties from given force constants (1 atom): 2 s on 4 vCPUs (AMD EPYC).", "phonopy, phonon density of states from given force constants (1 atom): 3 s on 4 vCPUs (AMD EPYC).", "Together these used 70 vCPU-minutes."]}}